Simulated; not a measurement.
{"material": "amorphous Ge₄₂Te₃₀S₂₈", "family": "selector and phase-change alloys", "design": {"base": "Ge", "second": "Te", "second_percent": 30, "third": "S", "third_percent": 28, "fourth": null, "fourth_percent": 0}, "nominal_atomic_percent": {"Ge": 42.0, "S": 28.0, "Te": 30.0}, "method": "A learned potential (a NEP) cooled 6 melts of about 100 atoms (starting temperature 1200 K) at 0.7 K/ps, under 0.3 GPa, and another, PET-MAD, annealed them. r²SCAN+rVV10 then relaxed each glass's atoms and volume at 0 K. The melts were cooled under a load, which was chosen to bring six trial glasses near their measured densities. So fast a quench leaves more disorder than a real glass has, and the composition may really crystallise or unmix. VASP then calculated the cells in r²SCAN+rVV10 at one k-point, without spin. A cell counts as relaxed if no force is over 0.15 eV/Å. A learned potential proposes how the ions follow a strain or a field, and directions in which it slides are pinned. That can leave one cell's modulus a fifth too high. The moduli are Voigt's averages, an upper bound. Neighbours are counted within 0.4 Å of the sum of their covalent radii but not across four-membered rings, and their means are over the atoms. The mean bond length averages each kind of bond's median. The formation energy is from the elements' crystals and molecules, whose runs had their own cutoff and k-meshes, with no correction. The electrons' responses are plain r²SCAN's. The spectrum is of independent electrons on a finer mesh, with the empty bands raised by HSE06's shift. Tauc's line is fitted where α is 100,000 to 400,000 per cm. The index is at 1550 nm, from that spectrum alone. The index leaves out the defects' absorption, below the Tauc gap or under 0.25 eV in r²SCAN. A nearly gapless cell's index can be a fifth from the others'.", "check_against_measurements": {"summary": "Against measurements on chalcogenide films and glasses, this method's mean error, and its root-mean-square error in a change, were: density 3% low and 4% (32 cases, and 1 with no value); Young's modulus 14% low and 20% (32 cases); index 7% high and 11% (18 cases); dielectric constant κ 4% high and 24% (8 cases, and 2 with no value); Tauc gap 22% low and 29% (27 cases). Over amorphous materials of all sorts, they were 1% high and 2% for 50 bond lengths, and 1% high and 13% for 53 coordination numbers. Between like materials the Tauc gap did no better than predicting no change. There were too few cases to judge dielectric constant κ. No formation energy or thermal conductivity was compared.", "properties": {"density": {"bar": "met", "least_change_taken_as_resolved": "10%"}, "Young's modulus": {"bar": "missed, with an error in a change of 20%, against a bar of 13% and 44% for predicting no change", "least_change_taken_as_resolved": "22%"}, "refractive index": {"bar": "missed, with an error in a change of 11%, against a bar of 3.5% and 22% for predicting no change", "least_change_taken_as_resolved": "13%"}, "mean bond length": {"bar": "missed, with an error in a change of 2.7% among films, against a bar of 2% and 22% for predicting no change", "least_change_taken_as_resolved": "4%"}, "mean coordination number": {"bar": "missed, with an error in a change of 13% (15% among films), against a bar of 10% and 69% for predicting no change", "least_change_taken_as_resolved": "17%"}}, "failed": {"Tauc gap, between like materials": "an error in a change of 29%, against a bar of 9% and 24% for predicting no change"}}, "remarks": ["Tauc's line is fitted to the cells' mean r²SCAN spectrum of independent electrons, raised by that much, where α is 100,000 to 400,000 cm⁻¹."], "density_g_per_cm3": {"mean": 4.501, "standard_error": 0.006, "cells": 6}, "youngs_modulus_gpa": {"mean": 25.807, "standard_error": 0.704, "cells": 6}, "refractive_index": {"mean": 3.649, "standard_error": 0.072, "cells": 4}, "static_dielectric_constant": {"mean": 19.826, "standard_error": 1.044, "cells": 3}, "tauc_gap_ev": {"mean": 0.647, "standard_error": 0.026, "cells": 4}, "mean_coordination": {"mean": 2.833, "standard_error": 0.017, "cells": 6}, "mean_bond_length_angstrom": {"mean": 2.493, "standard_error": 0.007, "cells": 6}, "formation_energy_ev_per_atom": {"mean": -0.074, "standard_error": 0.002, "cells": 6}, "reuss_lower_bound_on_youngs_modulus_gpa": 24.022, "neighbours": {"Ge": {"Ge": {"number": 0.524, "median_distance_angstrom": 2.543}, "S": {"number": 1.456, "median_distance_angstrom": 2.274}, "Te": {"number": 1.599, "median_distance_angstrom": 2.673}}, "S": {"Ge": {"number": 2.185, "median_distance_angstrom": 2.274}}, "Te": {"Ge": {"number": 2.239, "median_distance_angstrom": 2.673}, "Te": {"number": 0.156, "median_distance_angstrom": 2.795}}}, "spectrum": {"note": "Near and below the gap it includes the defect states that so fast a quench leaves.", "photon_energy_ev": [0.1, 0.6, 1.1, 1.6, 2.1, 2.6, 3.1, 3.6], "epsilon_2": [0.0, 2.621, 3.222, 6.309, 7.73, 8.695, 9.912, 10.567]}, "notes_on_the_results": {"remarks": ["Cell 3 gave no response to a field. Its gap in r²SCAN is under 0.25 eV, which is too narrow for a finite field.", "HSE06's highest filled and lowest empty levels at Γ, which may be a defect's, lie 0.92, 0.98, 0.50, 0.69 eV apart in the cells. It puts the six levels on each side of the gap 0.36 eV further apart, on average, than r²SCAN does.", "The cells' own indices are 3.635, 3.838, 3.489, 3.650, and those cells' mean density is 4.500 g/cm³.", "These cells' mean spectrum absorbs at the index's wavelength (α is about 30,000 cm⁻¹), so that figure is the real part."]}, "run_times": ["melt and quench on a learned NEP in LAMMPS, and an anneal on PET-MAD-S 1.6, 6 runs (100 atoms): 1,074 to 1,217 s each on 4 vCPUs (AMD EPYC).", "r²SCAN+rVV10 relaxation in VASP, 6 runs (100 atoms): 361 to 3,372 s each on 16 vCPUs (AMD EPYC, Intel Xeon).", "r²SCAN response to a field in VASP, 3 runs (100 atoms): 2,629 to 3,681 s each on 16 vCPUs (AMD EPYC).", "r²SCAN+rVV10 force constants in VASP, 3 runs (100 atoms): 558 to 911 s each on 16 vCPUs (AMD EPYC, Intel Xeon).", "r²SCAN+rVV10 elastic constants in VASP, 6 runs (100 atoms): 747 to 1,100 s each on 16 vCPUs (AMD EPYC, Intel Xeon).", "HSE06 levels in VASP, 4 runs (100 atoms): 174 to 421 s each on 16 vCPUs (AMD EPYC).", "r²SCAN optical spectrum in VASP, 4 runs (100 atoms): 518 to 599 s each on 16 vCPUs (AMD EPYC).", "r²SCAN response to a field in VASP, with no result: 142 s on 16 vCPUs (AMD EPYC)."]}